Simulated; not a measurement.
{"formula": "Sc4CoPt", "space_group": "C2/c", "property": "altermagnetism and spin splitting", "method": {"name": "r²SCAN", "program": "dft", "known_error": "Its classing of a given order agreed with a second analysis for all 137 antiferromagnets in our tests, so it is as sure as the calculated order and structure."}, "notes": ["The values leave out spin–orbit coupling.", "The remaining notes are on the crystal's structure and ground state.", "r²SCAN puts the magnetic metals Cr, Fe and Co too low in energy beside many of their compounds, so one that has been made can seem unstable, most of all where that element is among its competing phases.", "r²SCAN can give a metal moments that are too large, or that the real one lacks, and can choose the wrong order."], "structure": {"cell": {"a": 8.156, "b": 12.113, "c": 5.611, "beta": 120.28}, "sites": [["Sc", "8f", 0.1229, 0.1742, 0.0917], ["Sc", "8f", 0.2052, 0.4352, 0.2914], ["Co", "4e", 0, 1.0004, 0.25], ["Pt", "4e", 0, 0.6376, 0.25]], "relaxed_in": "r²SCAN", "starting_structure": "a calculated one from the Alexandria database"}, "values": {"is_altermagnet": false, "largest_spin_moment_within_a_sphere_μB": 0.53}, "ground_state": {"method": "r²SCAN", "program": "dft", "energy_above_hull_meV_per_atom": 62, "magnetic_order": "antiferromagnetic"}, "notes_on_the_results": {"notes": ["In the calculated order, spins are parallel out to 5.61 Å, and opposed in all of the Co–Co pairs at 7.05 Å and in none at 7.16 Å. The real crystal's pattern can be another.", "It isn't an altermagnet, since a translation takes one spin's atoms to the other's, which makes the two spins' bands the same at every k-point. None of the orders that were searched is one."]}}